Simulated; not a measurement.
{"formula": "AgPtO2", "space_group": "P2/m", "property": "self-trapping of a carrier as a small polaron", "of": {"carrier": "electron"}, "method": {"name": "r²SCAN supercell at one k-point, searched from several distortions in PBEsol, with the carrier's self-interaction avoided by taking its energy from an orbital of the distorted, neutral cell and its forces from a run with a twentieth of it, and corrected for the cell's size", "program": "VASP 6.6.1, with our DFT code for the permittivities, and pydefect 0.10.1 for the correction", "known_error": "In 34 cases in oxides and halides, of which only three were free holes, it agreed with measurement on whether a carrier traps itself."}, "notes": ["A starting distortion around a single atom was calculated for Pt and Ag, and for no other element.", "Only a few of the crystal's bonds and sites were distorted, so a trap elsewhere isn't ruled out.", "The values leave out spin–orbit coupling.", "The remaining notes are on the crystal's structure and ground state.", "r²SCAN puts Cu's and Ag's filled d levels too high, so such a compound's gap is typically 0.8 to 1.5 eV too narrow, and can close."], "caution": "The crystal's structure or ground state is in some doubt; see the notes after the results.", "values": {"trapping_energy_eV": 0.0}, "structure": {"cell": {"a": 6.244, "b": 3.091, "c": 6.358, "beta": 117.71}, "sites": [["Ag", "1a", 0, 0, 0], ["Ag", "1c", 0, 0, 0.5], ["Pt", "1d", 0.5, 0, 0], ["Pt", "1h", 0.5, 0.5, 0.5], ["O", "2m", 0.2666, 0, 0.3667], ["O", "2n", 0.4119, 0.5, 0.769]], "relaxed_in": "r²SCAN", "starting_structure": "a calculated one from the Materials Project"}, "ground_state": {"method": "r²SCAN", "program": "our DFT code", "energy_above_hull_meV_per_atom": 23, "magnetic_order": "none"}, "notes_on_the_results": {"notes": ["The supercell has 72 atoms, and its images lie 10.8 Å apart. In that cell, at one mean-value k-point, away from Γ, VASP relaxed two starting distortions with PBEsol, in which none bound the electron, and then the likeliest of them with r²SCAN. In r²SCAN, at that k-point, the undistorted cell's lowest empty orbital is 48% on Pt, 31% on O and 21% on Ag, counting only what lies within spheres about the atoms, which would miss much of it if it is s-like.", "No self-trapped electron was found. Held on a single Pt (one with 6 O neighbours), it costs 0.36 eV more than a free electron at the conduction-band bottom, and is on the verge of spreading out. So the trapping energy is given as 0. A large polaron, wider than the cell, isn't ruled out.", "The remaining notes are on the crystal's structure and ground state.", "Learned potentials relaxed some other structures of this formula and put them higher, and DFT didn't calculate them, so one may still be lower."]}, "run_times": {"this_property": ["Our DFT code, r²SCAN single point (8 atoms, 96 k-points): 9 s on 4 vCPUs (Intel Xeon Platinum 8488C).", "Our DFT code, r²SCAN DFPT Γ-point phonons, permittivity and Born charges with their ground state (8 atoms, 200 k-points, further k-points of its own for the field's response): 5 s on one H100 GPU.", "pydefect, finite-size charge corrections, 2 runs: 3 s each on 4 vCPUs (AMD EPYC)."]}}